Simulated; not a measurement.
{"formula": "V4O5F7", "space_group": "P1", "property": "band gap", "method": {"name": "HSE06, without phonons or spin–orbit coupling", "program": "dft", "known_error": "In our tests on seven magnetic oxides of Ti or V, HSE06's gap was 0.9 to 2.2 eV wider than the measured one."}, "notes": ["HSE06's band edges were sought on its k-mesh, at points where the ground state's bands lie at or near their edges, and where its own levels pointed to a narrower gap. So a place that symmetry doesn't fix is usually taken from those bands, and is only rough.", "Excitations within a partly filled d shell can absorb light far below this gap.", "Coordinates of k are in the reciprocal axes of the conventional cell.", "The remaining notes are on the crystal's structure and ground state.", "r²SCAN+U can choose the wrong magnetic order, or give one to a crystal that really has none.", "A U can give moments to a compound with one d electron that really has none, as it does the metal SrVO₃, and VO₂, whose ions really pair."], "caution": "The crystal's structure or ground state is in some doubt; see the notes after the results.", "structure": {"cell": {"a": 5.159, "b": 5.334, "c": 7.263, "alpha": 91.86, "beta": 89.89, "gamma": 89.82}, "sites": [["V", "1a", 0, 0, 0], ["V", "1a", 0.0769, 0.0766, 0.498], ["V", "1a", 0.4835, 0.5096, 0.9906], ["V", "1a", 0.564, 0.5851, 0.5148], ["O", "1a", 0.2548, 0.3188, 0.0437], ["O", "1a", 0.3182, 0.2582, 0.4625], ["O", "1a", 0.4469, 0.5431, 0.764], ["O", "1a", 0.7501, 0.8244, 0.5457], ["O", "1a", 0.8165, 0.7608, 0.9689], ["F", "1a", 0.1412, 0.0232, 0.756], ["F", "1a", 0.2463, 0.7557, 0.4488], ["F", "1a", 0.3173, 0.818, 0.063], ["F", "1a", 0.622, 0.5334, 0.2497], ["F", "1a", 0.75, 0.2627, 0.953], ["F", "1a", 0.8212, 0.3281, 0.5641], ["F", "1a", 0.9265, 0.0624, 0.2562]], "relaxed_in": "r²SCAN+U (U = 1 eV on V)", "starting_structure": "a calculated one from the Materials Project"}, "values": {"band_gap_eV": 2.84, "gap_type": "direct", "valence_top_at": "near k = (0.23, −0.24, 0.51)", "conduction_bottom_at": "near k = (0.23, −0.24, 0.51)", "least_direct_gap_eV": 2.84, "sizes_of_the_largest_moments_within_atomic_spheres_μB": {"V": 0.74, "O": 0.12}}, "ground_state": {"method": "r²SCAN+U", "program": "dft", "energy_above_hull_meV_per_atom": 28, "band_gap_eV": 1.41, "magnetic_order": "ferrimagnetic", "kind_of_order_is_decided_in_this_method": false}, "notes_on_the_results": {"notes": ["Both edges belong to the majority spin.", "The valence bands are as high at the zone-boundary point k = (0, 0, 0.5), to within 0.01 eV.", "The remaining notes are on the crystal's structure and ground state.", "Another structure of this formula, one from the Materials Project in space group P1 too but with its atoms arranged differently, lies 23 meV per atom below the crystal.", "The magnetic order is undecided, since the lowest states are too close to rank with confidence.", "The gap depends on the order: in r²SCAN+U and on the same k-points, another state, with opposed spins and no net moment, has a gap that is 0.07 eV wider."]}, "run_times": {"this_property": ["HSE06 single point with band energies (16 atoms, 32 k-points, bands at 1 k-point, spin-polarised): 32 s on 16 vCPUs (AMD EPYC)."]}}